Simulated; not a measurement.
{"property": "migration barrier of a dopant or an impurity", "host": "HfO2", "host_structure": "polar orthorhombic", "guest": "Mg", "defect": "interstitial Mg", "charge": 2, "unpaired_electrons": 0, "choice_of_charge": "Only this charge was tried. It needn't be the stable one at a given Fermi level.", "definition": "The highest point of the lowest path that was found on which the guest can travel without end in at least one direction, counted from the defect's lowest form (a form is a relaxed local minimum), at a fixed charge and spin. As for diffusion in equilibrium, the path needn't pass through that form, though a guest that starts there has to get out of it first. The guest may take a host atom's site while that atom stays beside it (within 3.3 Å for the lowest form, unless the path has a lower one, and about 4.7 Å on the way, or 0.3 Å more in the larger cell). It leaves out the energy to form the defect, and any trapping at others.", "method": "Plane-wave PAW DFT in our DFT code, on the host's r²SCAN lattice, with the supercell fixed and all atoms free. Forms were relaxed from many starts and joined by climbing-image elastic bands, in r²SCAN at 420 eV, in 96 sites with one mean-value k-point. The search then went on from its low forms and hops in 288 sites with the Γ point. In all it took 96 relaxations and 49 bands in r²SCAN. r²SCAN's barrier is from single points on the deciding structures, at 520 eV with one mean-value k-point. HSE06's adds to each of those the change from r²SCAN to HSE06 in the 96-site cell, where both relaxed the forms and the bands. HSE06 had no search of its own. The barrier has no spin polarisation. Single points at 420 eV, with the searches' k-points, then tested the lowest form and the highest saddle against r²SCAN's triplet and, if that lay under 2.5 eV above, against a start with opposite spins. Warnings about magnetism can come from those. A charged cell has a uniform background, and no correction, which would nearly cancel in a barrier. There is no zero-point, thermal, spin–orbit or added dispersion term.", "known_errors": "Against measured barriers of interstitials, r²SCAN missed 13 in covalent semiconductors, mostly silicon, by 0.11 eV on average (at worst 0.75 too low); 5 of H, Li and He in TiO₂, SnO₂ and In₂O₃ by 0.42 eV on average (at worst 1.15 too low); and 10 loosely measured ones, most in nitrides, by 0.43 eV on average (at worst 1.15 too low). HSE06 did about as well. None was of a halogen or in HfO₂, ZrO₂ or Al₂O₃, and a measured barrier can include trapping or be along a harder direction. The search can miss a lower form or path. A second one, with other random starts and twice the effort, moved 3 of 97 barriers by over 0.1 eV. VASP, on the same structures, came within 0.02 eV of 18 r²SCAN barriers of closed-shell defects in hosts with a gap, on average, and 0.11 at worst.", "migration_barrier_eV": {"r2SCAN": 2.31, "HSE06": 2.41}, "r2SCAN_barrier_is_for_travel": "along [0 0 1]", "directions": {"about": "These are r²SCAN's as relaxed, and those by extent count from form A. Directions and planes are in the conventional cell, and stand for their equivalents, which together may span more dimensions than one path does. All but the lowest had a lighter search, and so are upper bounds.", "r2SCAN_barriers_by_extent_of_travel_eV": {"along [0 0 1]": 2.32, "within the (0 1 0) plane": 2.9, "in all three dimensions": 3.49}}, "path": {"about": "Structures and energies here are r²SCAN's as relaxed, before the final single points, and energies count from form A. A letter stands for all of a form's copies by symmetry, and a hop may be taken either way. Up to five of the lowest forms are listed, with those on the path. Other atoms than those named may lie well off their sites.", "forms": {"A": {"r2SCAN_energy_eV": 0.0, "is": "Mg between the sites. Nearest to the guest are 6 O at 1.87 to 2.09 Å."}, "B": {"r2SCAN_energy_eV": 2.11, "is": "Mg 0.8 Å from a site of Hf, with a displaced Hf atom 2.7 Å from it. Nearest to the guest are 5 O at 1.91 to 2.11 Å."}, "C": {"r2SCAN_energy_eV": 2.44, "is": "Mg between the sites, with a displaced Hf atom 2.7 Å from it. Nearest to the guest are 5 O at 1.85 to 2.25 Å."}}, "hops": [{"hop": 1, "between": ["A", "A"], "largest_moves": "Mg by 3.0 Å", "r2SCAN_energies_along_it_eV": [0.0, 0.34, 1.63, 2.32, 2.23, 1.88, 1.01, 0.31, 0.0], "is_the_highest": true}], "a_sequence_of_hops_that_repeats": [1], "at_the_highest_saddle": "Nearest to the guest are 3 O at 1.80 to 1.83 Å and 1 O at 2.05 Å."}, "r2SCAN_as_relaxed_by_sites_in_the_supercell_eV": {"96": 2.28, "288": 2.32, "96, for the larger cell's form and saddle": 2.28}, "structures": {"about": "The cells are the host's r²SCAN ones. The atoms are those within 4.5 Å of the guest, in Å from it, as r²SCAN relaxed them. The saddle needn't lie beside the lowest form.", "space_group": "Pca2_1 (29)", "conventional_cell_ang": [[5.246, 0.0, 0.0], [0.0, 5.03, 0.0], [0.0, 0.0, 5.059]], "supercell_ang": [[10.493, 0.0, 10.118], [10.493, 0.0, -10.118], [0.0, 15.091, -10.118]], "lowest_form": ["Mg 0.00 0.00 0.00", "O 1.29 0.91 -1.01", "O -1.14 -1.23 1.00", "O -0.59 -1.22 -1.46", "O -0.12 1.38 1.48", "O 1.39 -1.25 0.92", "O -1.36 1.35 -0.84", "Hf -2.59 -0.23 -0.18", "Hf 0.41 2.66 -0.25", "Hf 0.73 -0.11 2.60", "Hf 0.34 -2.73 -0.18", "O 1.99 -1.55 -1.48", "Hf 0.75 -0.25 -2.83", "Hf 3.02 -0.21 -0.18", "O 2.49 0.80 1.69", "O -2.89 0.80 1.61", "O -0.18 1.45 -3.45", "O -0.67 -1.25 3.59", "Hf -1.93 2.45 2.30", "O -0.20 -3.56 1.62", "O -1.40 -3.58 -0.93", "Hf -1.98 -2.57 2.33", "O -3.37 -1.64 -1.48", "O 1.76 3.47 1.07", "O -0.87 3.81 1.05", "Hf -1.92 2.43 -2.73", "O -3.67 -1.56 1.08", "O -0.71 3.84 -1.50", "Hf -1.90 -2.58 -2.74", "O 3.86 1.48 -0.92", "O 1.95 3.49 -1.48", "O -0.85 -1.21 -4.00", "O -4.13 0.80 -0.97", "O 2.47 0.77 -3.49", "O 1.99 -1.56 3.55", "O -1.29 1.38 4.02", "O -2.80 0.74 -3.42"], "highest_saddle": ["Mg 0.00 0.00 0.00", "O -1.26 1.14 0.59", "O 1.63 0.48 0.63", "O -0.14 -1.76 -0.46", "O 0.17 0.87 -1.84", "Hf 1.26 -0.92 -1.91", "Hf -2.28 -0.60 1.25", "O -0.57 -1.53 2.12", "Hf 0.78 2.28 1.17", "Hf -1.63 2.05 -1.48", "O 2.36 -1.90 -0.38", "O 0.20 1.13 2.93", "O -2.42 0.31 -2.17", "Hf 0.73 -3.04 1.00", "O -0.47 -1.68 -2.90", "O -0.36 3.40 -0.22", "O -2.95 -2.00 -0.20", "Hf 3.38 -0.64 1.03", "O 2.10 -2.00 2.22", "O 2.86 0.28 -2.26", "Hf -1.56 -3.02 -1.53", "Hf 1.07 -0.61 3.52", "O 2.31 3.03 -0.19", "O -3.80 0.36 0.33", "O -2.54 0.35 3.02", "O -1.04 -3.98 0.29", "O 2.88 0.31 2.95", "O -0.51 3.49 2.34", "O -3.00 3.01 -0.23", "O -0.51 3.29 -2.75", "O 2.25 -2.25 -2.97", "O 4.22 1.04 0.31", "Hf -1.56 2.08 3.59", "O 2.15 3.07 2.37", "Hf 3.69 2.02 -1.48"]}, "warnings_in_any_run_including_those_set_aside": {"cutoff_below_recommended": "The cutoff of 420 eV is below the recommended 500 eV.", "changed_orbitals": "An atom's p, d or f electrons moved to other orbitals or atoms between two SCF runs.", "neb_end_point": "The first end point is at least 1.987 eV higher than another geometry on the same side of the energy maximum, so the barrier from this end point is underestimated.", "lost_moment": "An atom or the cell lost its initial magnetic moment."}, "run_times": ["a first look at one charge, with several r²SCAN relaxations side by side, in our DFT code (97 atoms): 464 s on 16 vCPUs (AMD EPYC).", "a stretch of the search, which is many r²SCAN relaxations and elastic bands, in our DFT code, 3 runs (97 to 289 atoms): 1,963 to 6,430 s each on 16 vCPUs (AMD EPYC).", "r²SCAN single point, in our DFT code, 2 runs (97 atoms): 32 to 34 s each on 16 vCPUs (AMD EPYC).", "r²SCAN single point, at the higher cutoff and on the finer mesh, in our DFT code, 2 runs (289 atoms): 202 to 213 s each on 16 vCPUs (AMD EPYC).", "relaxations in r²SCAN and then in HSE06, in our DFT code (97 atoms): 141 s on 16 vCPUs (AMD EPYC).", "elastic bands in r²SCAN and then in HSE06, with their ends' relaxations, in our DFT code (97 atoms): 791 s on 16 vCPUs (AMD EPYC).", "HSE06 single point, in our DFT code (97 atoms): 103 s on 16 vCPUs (AMD EPYC).", "r²SCAN single points that test a closed shell against spin-polarised states, in our DFT code, 3 runs (97 to 289 atoms): 81 to 453 s each on 16 vCPUs (AMD EPYC)."]}